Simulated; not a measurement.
{"series": "β-Hydride elimination from iPr in M(iPr)3, in the gas", "what_changes": "the central atom, M", "about": "These values are gathered from the members' own records, and the series may have further members that aren't given here. A pair of members is compared in the methods that have both. The methods disagree on it if two put it in opposite orders, each by more than any stated margin, and it's otherwise too close to tell if one is within that margin. Signs are counted likewise. A percentage is null where the mean size is within the margin. Agreement between methods doesn't show that they're right.", "quantities": [{"quantity": "the reaction's enthalpy at 298 K, in kJ/mol", "methods_and_checks": ["Single points, in Gaussian bases, on PBE0-D3(BJ) structures, with shared vibrational and spin–orbit terms. CCSD(T) is in a triple-zeta basis, with MP2's correction to quadruple zeta. A member may never have been made. The check that follows covers only the members that are marked as within it. On 16 measured enthalpies of reductive elimination (of H2, CH4, SiH4 or a halogen, mostly from groups 13 and 14), ωB97M-V is off by a mean of 11 kJ/mol (3.7%), and passes the marks that were set beforehand."], "members": [{"member": "Sc(iPr)3", "ωB97M-V": 96.6, "PBE0-D3(BJ)": 108.7, "r²SCAN-D4": 104.3, "ωB97M(2)": 100.5, "CCSD(T)": 102.6}, {"member": "Y(iPr)3", "ωB97M-V": 93.5, "PBE0-D3(BJ)": 107.3, "r²SCAN-D4": 102.8, "ωB97M(2)": 96.8, "CCSD(T)": 96.3}, {"member": "La(iPr)3", "ωB97M-V": 108.3, "PBE0-D3(BJ)": 119.6, "r²SCAN-D4": 117.4, "ωB97M(2)": 111.7, "CCSD(T)": 108.2}, {"member": "B(iPr)3", "ωB97M-V": 121.3, "PBE0-D3(BJ)": 130.4, "r²SCAN-D4": 121.2, "ωB97M(2)": 121.5, "CCSD(T)": 118.7}, {"member": "Al(iPr)3", "ωB97M-V": 100.8, "PBE0-D3(BJ)": 111.8, "r²SCAN-D4": 103.0, "ωB97M(2)": 100.3, "CCSD(T)": 97.2}, {"member": "Ga(iPr)3", "ωB97M-V": 93.3, "PBE0-D3(BJ)": 104.0, "r²SCAN-D4": 95.3, "ωB97M(2)": 96.0, "CCSD(T)": 95.3}, {"member": "In(iPr)3", "ωB97M-V": 78.5, "PBE0-D3(BJ)": 90.2, "r²SCAN-D4": 81.6, "ωB97M(2)": 82.7, "CCSD(T)": 82.3}, {"member": "P(iPr)3", "ωB97M-V": 89.8, "PBE0-D3(BJ)": 98.5, "r²SCAN-D4": 88.4, "ωB97M(2)": 90.8, "CCSD(T)": 87.7}, {"member": "As(iPr)3", "ωB97M-V": 88.4, "PBE0-D3(BJ)": 97.4, "r²SCAN-D4": 87.7, "ωB97M(2)": 91.4, "CCSD(T)": 89.0}, {"member": "Sb(iPr)3", "ωB97M-V": 91.1, "PBE0-D3(BJ)": 101.1, "r²SCAN-D4": 91.6, "ωB97M(2)": 94.8, "CCSD(T)": 93.4}, {"member": "Bi(iPr)3", "ωB97M-V": 89.5, "PBE0-D3(BJ)": 100.4, "r²SCAN-D4": 92.0, "ωB97M(2)": 94.8, "CCSD(T)": 93.4}], "agreement": {"margin": 4.0, "all methods": {"on_each_member's_sign": {"agree": 11, "disagree": 0}, "on_each_pair's_order": {"agree": 34, "disagree": 1, "too_close_to_tell": 20}}, "PBE0-D3(BJ) against ωB97M-V": {"on_each_member's_sign": {"agree": 11, "disagree": 0}, "on_each_pair's_order": {"agree": 39, "disagree": 0, "too_close_to_tell": 16}, "mean_difference": 10.8, "mean_absolute_difference_as_percent_of_the_mean_size": 11.3, "mean_absolute_difference_in_changes_between_members_as_percent_of_their_mean_size": 14.1}, "r²SCAN-D4 against ωB97M-V": {"on_each_member's_sign": {"agree": 11, "disagree": 0}, "on_each_pair's_order": {"agree": 37, "disagree": 0, "too_close_to_tell": 18}, "mean_difference": 3.11, "mean_absolute_difference_as_percent_of_the_mean_size": 3.7, "mean_absolute_difference_in_changes_between_members_as_percent_of_their_mean_size": 35.5}, "ωB97M(2) against ωB97M-V": {"on_each_member's_sign": {"agree": 11, "disagree": 0}, "on_each_pair's_order": {"agree": 38, "disagree": 0, "too_close_to_tell": 17}, "mean_difference": 2.75, "mean_absolute_difference_as_percent_of_the_mean_size": 3.0, "mean_absolute_difference_in_changes_between_members_as_percent_of_their_mean_size": 16.3}, "CCSD(T) against ωB97M-V": {"on_each_member's_sign": {"agree": 11, "disagree": 0}, "on_each_pair's_order": {"agree": 35, "disagree": 1, "too_close_to_tell": 19}, "mean_difference": 1.18, "mean_absolute_difference_as_percent_of_the_mean_size": 2.8, "mean_absolute_difference_in_changes_between_members_as_percent_of_their_mean_size": 28.9}}}, {"quantity": "the saddle point's enthalpy over the separate reactants at 298 K, in kJ/mol", "methods_and_checks": ["Single points, in Gaussian bases, on PBE0-D3(BJ) structures, with shared vibrational and spin–orbit terms. CCSD(T) is in a triple-zeta basis, with MP2's correction to quadruple zeta. A member may never have been made. The check that follows covers only the members that are marked as within it. A check on 9 measured activation energies (of β-hydride elimination from alkyls of B, Al and Ga, and of the decay of SiH4, Si2H6 and GeH4) missed its marks, as only 5 gave a saddle in PBE0. With ωB97M-V added for such saddles, 9 of the same cases give one, and ωB97M-V is off by a mean of 10 kJ/mol (6.3%), and most on Si2H6, whose saddle lies under its products. Its changes between like molecules are 83% off, and too few are clear for a verdict."], "members": [{"member": "Sc(iPr)3", "note": "In enthalpy the saddle lies below the separate products, so parting those takes more than this barrier.", "ωB97M-V": 68.8, "PBE0-D3(BJ)": 68.8, "r²SCAN-D4": 62.6, "ωB97M(2)": 70.2, "CCSD(T)": 68.1}, {"member": "Y(iPr)3", "note": "In enthalpy the saddle lies below the separate products, so parting those takes more than this barrier.", "ωB97M-V": 57.2, "PBE0-D3(BJ)": 57.9, "r²SCAN-D4": 49.8, "ωB97M(2)": 59.2, "CCSD(T)": 56.4}, {"member": "La(iPr)3", "note": "In enthalpy the saddle lies below the separate products, so parting those takes more than this barrier.", "ωB97M-V": 64.4, "PBE0-D3(BJ)": 70.3, "r²SCAN-D4": 64.7, "ωB97M(2)": 65.0, "CCSD(T)": 60.9}, {"member": "B(iPr)3", "note": "It's within the check.", "ωB97M-V": 129.5, "PBE0-D3(BJ)": 127.8, "r²SCAN-D4": 122.5, "ωB97M(2)": 131.6, "CCSD(T)": 130.5}, {"member": "Al(iPr)3", "note": "It's within the check.", "ωB97M-V": 115.8, "PBE0-D3(BJ)": 108.1, "r²SCAN-D4": 95.8, "ωB97M(2)": 120.3, "CCSD(T)": 118.2}, {"member": "Ga(iPr)3", "note": "It's within the check.", "ωB97M-V": 136.2, "PBE0-D3(BJ)": 130.1, "r²SCAN-D4": 116.5, "ωB97M(2)": 136.6, "CCSD(T)": 134.4}, {"member": "In(iPr)3", "ωB97M-V": 138.8, "PBE0-D3(BJ)": 133.9, "r²SCAN-D4": 118.7, "ωB97M(2)": 139.2, "CCSD(T)": 138.0}, {"member": "P(iPr)3", "ωB97M-V": 302.2, "PBE0-D3(BJ)": 280.2, "r²SCAN-D4": 271.4, "ωB97M(2)": 301.2, "CCSD(T)": 297.3}, {"member": "As(iPr)3", "ωB97M-V": 277.4, "PBE0-D3(BJ)": 250.9, "r²SCAN-D4": 232.2, "ωB97M(2)": 274.9, "CCSD(T)": 257.7}, {"member": "Bi(iPr)3", "note": "PBE0-D3(BJ) gave no saddle here that could be followed down to both sides, so for this barrier the structures and vibrations of the saddle and the reactants are ωB97M-V's.", "ωB97M-V": 232.9, "PBE0-D3(BJ)": 210.0, "r²SCAN-D4": 195.0, "ωB97M(2)": 231.0, "CCSD(T)": 215.9}], "agreement": {"margin": 4.0, "all methods": {"on_each_member's_sign": {"agree": 10, "disagree": 0}, "on_each_pair's_order": {"agree": 41, "disagree": 1, "too_close_to_tell": 3}}, "PBE0-D3(BJ) against ωB97M-V": {"on_each_member's_sign": {"agree": 10, "disagree": 0}, "on_each_pair's_order": {"agree": 42, "disagree": 0, "too_close_to_tell": 3}, "mean_difference": -8.52, "mean_absolute_difference_as_percent_of_the_mean_size": 6.5, "mean_absolute_difference_in_changes_between_members_as_percent_of_their_mean_size": 12.8}, "r²SCAN-D4 against ωB97M-V": {"on_each_member's_sign": {"agree": 10, "disagree": 0}, "on_each_pair's_order": {"agree": 41, "disagree": 1, "too_close_to_tell": 3}, "mean_difference": -19.4, "mean_absolute_difference_as_percent_of_the_mean_size": 12.8, "mean_absolute_difference_in_changes_between_members_as_percent_of_their_mean_size": 17.2}, "ωB97M(2) against ωB97M-V": {"on_each_member's_sign": {"agree": 10, "disagree": 0}, "on_each_pair's_order": {"agree": 44, "disagree": 0, "too_close_to_tell": 1}, "mean_difference": 0.6, "mean_absolute_difference_as_percent_of_the_mean_size": 1.1, "mean_absolute_difference_in_changes_between_members_as_percent_of_their_mean_size": 2.4}, "CCSD(T) against ωB97M-V": {"on_each_member's_sign": {"agree": 10, "disagree": 0}, "on_each_pair's_order": {"agree": 43, "disagree": 0, "too_close_to_tell": 2}, "mean_difference": -4.58, "mean_absolute_difference_as_percent_of_the_mean_size": 3.5, "mean_absolute_difference_in_changes_between_members_as_percent_of_their_mean_size": 7.7}}}]}